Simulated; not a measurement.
{"formula": "Rb2NiBr4Cl2", "space_group": "I4/mmm", "property": "orbital make-up of the electronic states", "method": {"name": "r²SCAN+U+rVV10 (U = 2.4 eV on Ni), with Löwdin's projections of the states", "program": "our DFT code", "known_error": "In our tests on eleven compounds of Cr to Ni, VASP's U, which acts on other orbitals than our DFT code's, gave the d states 1 to 9 points more of the valence edge, in one made the lowest empty state another band's, and moved the d states' centre up by up to 0.4 eV and the anion's p down by up to 0.6 in the five where those were compared, while another choice of orbitals often changes a share by 10 to 60% of itself."}, "notes": ["Our DFT code projects the states on free atoms' orbitals, made orthogonal by Löwdin's method, and our own script averages over energy, so counts and shares are approximate.", "A shell's centre is the mean energy of the middle 80% of its filled states, over all its element's atoms, and its marks are the means around their 10% and 90% points. Its count includes its share of the bonds, so a formally empty shell has one too.", "Energies are from the Fermi level, and states are counted down to −12 eV, or −17 for Rb 4p, Br 4p and Cl 3p. A shell may have gaps between its marks, so its centre is a mean and needn't be a level. Weight in a distant band can pull a mark far out, and the centre too.", "The U lowers the filled states of the shell that it acts on and raises the empty ones, so these figures depend on its size.", "Densities of states are of both spins, and are converged to about 5%, except beside narrow peaks and in dips. Those at the Fermi level are averaged over about 0.1 eV, so beside a steep edge they take in its tail.", "The empty d shell of Rb isn't projected on, though those of Ca, Sr and Ba are. So the other atoms' figures take in part of that weight, and can read up to about a fifth higher than they would beside one of those three.", "The rest of the states lies in shells that aren't named, such as most elements' outer s, or in no orbital, as between the atoms. Most metals' empty p shells aren't projected on, so their neighbours' counts and shares take in part of that weight.", "These states are calculated without spin–orbit coupling, which would split Br 4p and Rb 4p.", "The remaining notes are on the crystal's structure and ground state.", "r²SCAN+U+rVV10 can choose the wrong magnetic order, or give one to a crystal that really has none."], "caution": "The crystal's structure or ground state is in some doubt; see the notes after the results.", "values": {"filled_shells": {"Rb 4p": {"electrons_per_atom": 6.0, "centre_eV": -9.17, "lower_mark_eV": -9.2, "upper_mark_eV": -9.1}, "Ni 3d": {"electrons_per_atom": 8.3, "centre_eV": -3.57, "lower_mark_eV": -4.7, "upper_mark_eV": -1.7}, "Br 4p": {"electrons_per_atom": 5.4, "centre_eV": -1.71, "lower_mark_eV": -3.8, "upper_mark_eV": -0.4}, "Cl 3p": {"electrons_per_atom": 5.5, "centre_eV": -2.05, "lower_mark_eV": -4.1, "upper_mark_eV": -0.7}}, "states_at_the_fermi_level_per_eV_per_atom": 0.31, "mean_states_per_eV_per_atom_in_ranges_from_the_fermi_level": {"−1.5 to 0 eV": 1.16, "−0.3 to 0 eV": 0.44, "0 to 0.3 eV": 0.35, "0 to 1.5 eV": 0.15}, "shares_at_the_fermi_level_percent": {"Br 4p": 84, "Cl 3p": 9, "Ni 3d": 6, "the rest": 1}, "states_at_the_fermi_level_per_eV_per_atom_of_its_element": {"Ni 3d": 0.17, "Br 4p": 0.59, "Cl 3p": 0.12}}, "structure": {"cell": {"a": 6.876, "c": 10.527}, "sites": [["Rb", "4d", 0, 0.5, 0.25], ["Ni", "2a", 0, 0, 0], ["Br", "8h", 0.252, 0.252, 0], ["Cl", "4e", 0, 0, 0.2158]], "relaxed_in": "r²SCAN+U+rVV10 (U = 2.4 eV on Ni)", "starting_structure": "a calculated one from the Alexandria database"}, "ground_state": {"method": "r²SCAN+U+rVV10", "program": "our DFT code", "energy_above_hull_meV_per_atom": 132, "magnetic_order": "ferromagnetic"}, "notes_on_the_results": {"notes": ["Within 1.5 eV of the Fermi level the density of states, per eV and atom and averaged over about 0.1 eV, is highest (1.64) at −0.90 eV. It stays above half of that from −2.18 to −0.33 eV, which reaches beyond those 1.5 eV. Unaveraged, it is under 0.002, as in a gap or a very light band, from about +0.88 to +1.48 eV.", "The remaining notes are on the crystal's structure and ground state.", "The electrons with a U may settle in several states, and this is the lowest that a search found in this cell.", "The crystal comes out as a metal with its U, which suits insulators: a U favours moments, and an order of charges or orbitals that would open a gap can be missed."]}, "run_times": {"this_property": ["Our DFT code, r²SCAN+U+rVV10 single point with density of states (9 atoms, 7×7×7 k-mesh, 13×13×13 k-mesh for the density of states, spin-polarised): 44 s on 16 vCPUs (Intel Xeon)."]}}